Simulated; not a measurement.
{"formula": "YPdIn", "space_group": "P-62m", "property": "pair of antisites", "of": {"defect": "In and Pd on each other's sites", "charge": 0}, "method": {"name": "r²SCAN supercell, relaxed in a fixed cell", "program": "dft", "known_error": "It wasn't checked against measurement; in our tests larger cells changed it by up to 0.52 eV, and may change it by more where the two atoms aren't neighbours or leave their sites."}, "notes": ["Two nearby atoms of unlike elements, from among In, Pd and Y, were exchanged in a supercell of 54 atoms that repeats every 10.8 Å, and all atoms were relaxed in the fixed cell.", "An element's sites are numbered in the order in which the structure lists them."], "caution": "The crystal's structure or ground state is in some doubt; see the notes after the results.", "structure": {"cell": {"a": 7.7, "c": 3.814}, "sites": [["Y", "3f", 0.4078, 0, 0], ["Pd", "1a", 0, 0, 0], ["Pd", "2d", "1/3", "2/3", 0.5], ["In", "3g", 0.7408, 0, 0.5]], "relaxed_in": "r²SCAN", "starting_structure": "a calculated one from the Materials Project"}, "values": {"energy_to_exchange_two_nearby_atoms_eV": 1.18}, "ground_state": {"method": "r²SCAN", "program": "dft", "energy_above_hull_meV_per_atom": 0, "magnetic_order": "none"}, "notes_on_the_results": {"notes": ["The cheapest pair that stays exchanged is In–Pd2 (2.89 Å), whose exchange takes 1.18 eV.", "The mean distance to the atoms that were nearest to each site goes from 2.83 to 2.86 Å with Pd on In's site (3 Pd and 1 In) and from 2.97 to 3.05 Å with In on Pd2's site (6 Y, 1 Pd and 2 In, which end at 2.80 to 3.17 Å).", "A learned potential (PET-OMat) gave DFT its first guesses, and found no other low minimum by pushing the atoms around this pair, leaving aside any in which it goes back. Also relaxed: In–Pd1 (2.76 Å), 0.25 eV higher; In–Y (3.20 Å), 0.72 eV higher; In–Y (3.35 Å), 0.81 eV higher; Pd1–Y (4.94 Å), 2.41 eV higher; Pd1–Y (4.56 Å), 3.05 eV higher. Part of that comparison is only on the relaxation's coarser k-points. Pd1–Y (3.14 Å) and Pd2–Y (3.01 Å) don't count, since on relaxing one of the two atoms goes back to its own site. Further pairs were relaxed only with that potential, which puts Pd2–Y (5.77 Å) and another Pd2–Y (5.77 Å) higher, though it can misrank them.", "The remaining notes are on the crystal's structure and ground state.", "Learned potentials relaxed some other structures of this formula and put them higher, and DFT didn't calculate them, so one may still be lower."]}, "run_times": {"this_property": ["The learned potential PET-OMat, relaxations of a supercell with an antisite pair, 2 runs (54 atoms): 37 s (6 defect positions) and 63 s (4 defect positions) on 16 vCPUs (AMD EPYC).", "r²SCAN relaxation in a fixed cell, 10 runs (54 atoms, 3×3×3 k-mesh): from 72 s (5 steps) to 5.1 min (13 steps) on 16 vCPUs, summing to 22 min.", "r²SCAN single point, 19 runs: from 61 s (9 atoms, 1,050 k-points) to 6.0 min (54 atoms, 3×3×3 k-mesh, spin-polarised) on 16 vCPUs (AMD EPYC), summing to 56 min.", "r²SCAN single point (9 atoms, 162 k-points): 16 s on 4 vCPUs (AMD EPYC).", "Together these used 21 vCPU-hours.", "Its runs, timed or not, include those on the perfect crystal."]}}